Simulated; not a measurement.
{"formula": "NaLi8NSe3", "space_group": "Pm-3m", "property": "refractive index and optical absorption", "method": {"name": "r²SCAN by independent particles, moved to HSE06's gap, without excitons, local fields, phonons or spin–orbit coupling", "program": "dft", "known_error": "In our tests on 54 crystals with direct gaps over 1.2 eV, it missed the refractive index measured below the gap by 3% on average, while Abbe numbers were about a quarter too high, and absorption near the edge was often only half the measured."}, "notes": ["The onsets share the error of HSE06's gap. In our tests on 150 semiconductors to which it gave 1 to 4 eV, HSE06 missed the measured gap by 0.3 eV on average, and was up to about 1 eV too narrow in ionic ones.", "The remaining notes are on the crystal's structure and ground state.", "The gap in r²SCAN is typically 20 to 30% too narrow, by our tests."], "caution": "Some of these results are doubtful; see the notes after them.", "structure": {"cell": {"a": 5.796}, "sites": [["Na", "1a", 0, 0, 0], ["Li", "8g", 0.2898, 0.2898, 0.2898], ["N", "1b", 0.5, 0.5, 0.5], ["Se", "3d", 0.5, 0, 0]], "relaxed_in": "r²SCAN", "starting_structure": "a calculated one, made by putting other elements into a structure from the Materials Project or the Crystallography Open Database and relaxing it with the learned potential PET-OMat"}, "values": {"refractive_index_at_long_wavelengths": 2.08, "electronic_permittivity": 4.33, "refractive_index_at_589_nm": 2.16, "abbe_number": 18, "onset_of_direct_absorption_at_1_per_μm_eV": 3.74, "onset_above_band_gap_eV": 0.57, "onset_of_direct_absorption_at_10_per_μm_eV": 4.43, "direct_absorption_at_589_nm_per_μm": 0, "efficiency_of_an_ideal_solar_cell_0.5_μm_thick_by_direct_absorption_percent": 1.1}, "ground_state": {"method": "r²SCAN", "program": "dft", "energy_above_hull_meV_per_atom": 16, "magnetic_order": "none"}, "notes_on_the_results": {"notes": ["Every transition is moved up by 0.41 eV, which makes the least direct gap 3.18 eV, as in HSE06. That is also its band gap.", "The transition across r²SCAN's least direct gap, at Γ, is weak: its Kane energy 2|p|²/m is 0.19 eV, as a mean over polarisations. Several states lie at each end, and the Kane energy is summed over those at one end. The first transition at that point whose mean Kane energy is 1 eV or more lies 0.57 eV higher.", "Direct absorption that is under 1 per μm, but can still matter in a thick piece, begins at the least direct gap of 3.18 eV.", "Up to 10 eV, the mean ε₂, smoothed by 0.1 eV, has peaks of 9.7 at 6.6 eV, 8.7 at 7.2 eV and 8.4 at 7.8 eV.", "Sunlight (AM1.5G) offers 1.1 mA/cm² above the band gap of 3.18 eV, of which a film 500 nm thick on a mirror, with no reflection at its front, absorbs 0.4. With only the radiative loss of a perfect absorber with that gap, a film's efficiency would be 1.1%.", "Spin–orbit coupling, which is left out, narrows the band gap by 0.05 eV, and may move the onsets by as much."]}, "run_times": {"this_property": ["HSE06 single point with band energies (13 atoms, 54 k-points, bands at 2 k-points): 26 s on 16 vCPUs (AMD EPYC).", "r²SCAN single point with independent-particle optics (13 atoms, 5×5×5 k-mesh, 85 bands, k·p interpolation between the k-points): 14 s on 4 vCPUs (AMD EPYC).", "r²SCAN single point with independent-particle optics (13 atoms, 5×5×5 k-mesh, 1 k-point for the optics, 22 empty bands): 5 s on 4 vCPUs (AMD EPYC).", "Together these used 8.2 vCPU-minutes."]}}